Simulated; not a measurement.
{"formula": "Hg2GeSe4", "space_group": "I-4", "property": "spin–orbit splittings at the band edges", "method": {"name": "r²SCAN with spin–orbit coupling", "program": "dft", "known_error": "In our tests on 11 semiconductors with no atom heavier than tellurium, r²SCAN's split-off energies were typically 5% under the measured ones (in Carrier and Wei, arXiv:cond-mat/0403409), while its gaps are usually too narrow, and its spin splittings have had only one test against measurement (Sakano et al., arXiv:1205.3005)."}, "notes": ["The bands, and so the gap, were made self-consistent with spin–orbit coupling, with no atom moved.", "The remaining notes are on the crystal's structure and ground state.", "Without spin–orbit coupling, a narrow gap in r²SCAN+rVV10 of a compound of Sb, Te, Hg or Tl can be too wide as well as too narrow.", "With spin–orbit coupling a gap in r²SCAN+rVV10 is usually too narrow, so it needn't be nearer the real one than the gap without."], "structure": {"cell": {"a": 5.723, "c": 11.285}, "sites": [["Hg", "2a", 0, 0, 0], ["Hg", "2c", 0, 0.5, 0.25], ["Ge", "2b", 0, 0, 0.5], ["Se", "8g", 0.1909, 0.2611, 0.632]], "relaxed_in": "r²SCAN+rVV10", "starting_structure": "a measured one from the Crystallography Open Database"}, "values": {"r²SCAN_gap_without_the_coupling_eV": 0.8, "r²SCAN_gap_with_the_coupling_eV": 0.69, "valence_top_at": "Γ", "conduction_bottom_at": "Γ", "valence_split_off_energy_eV": 0.3, "valence_spin_splitting_meV": 0, "valence_spin_splitting_coefficient_α_eV_Å": 0.07, "conduction_spin_splitting_meV": 0, "conduction_spin_splitting_coefficient_α_eV_Å": 0.06}, "measured": ["Measured: band gap 1.17 eV (low-temperature tetragonal).", "Measured: band gap 1.17 eV (powder, UV-vis diffuse reflectance).", "Measured: optical gap 1.17 eV (at an unstated temperature, by diffuse reflectance)."], "ground_state": {"method": "r²SCAN+rVV10", "program": "dft", "energy_above_hull_meV_per_atom": 0, "magnetic_order": "none"}, "notes_on_the_results": {"notes": ["Without the coupling, the valence edge at Γ has three levels within 90 meV. With it, the second pair of levels there lies 68 meV lower than the first, and the third 348 meV lower. That fits one threefold level which the crystal field has split, with a split-off energy of 305 meV, though the levels' orbitals weren't examined.", "Without the coupling, the conduction edge isn't a threefold level that lies clear of the other bands, so it gets no split-off energy.", "Spins at the valence edge: the band's two branches lie within 1 meV of each other. Near Γ they part by 2αk, with a linear coefficient α of 0.07 eV Å across [0 0 1] and next to nothing along it. The two branches carry next to no spin.", "Spins at the conduction edge: the band's two branches lie within 1 meV of each other. Near Γ they part by 2αk, with a linear coefficient α of 0.06 eV Å across [0 0 1] and next to nothing along it. The spins turn the opposite way to k as k goes round the point, in Dresselhaus's pattern. Their component along any one axis makes up at most 50% of their squared length, with each direction of k weighted by its splitting squared. Rashba's pattern makes up 0% of the spins' squared length, with the same weights.", "The remaining notes are on the crystal's structure and ground state.", "An estimate puts this formula's other structure higher. It rests on a stored DFT result in the DFT code's r²SCAN, shifted by a fit to the scale of the DFT code's r²SCAN+rVV10. Only the shift depends on a structure that a learned potential relaxed."]}, "run_times": {"this_property": ["r²SCAN single point, 2 runs (7 atoms): 8 s (4×4×4 k-mesh) and 15 s (200 k-points) on 4 vCPUs (AMD EPYC).", "r²SCAN single point with band energies, 2 runs (7 atoms, 128 k-points): 15 s (bands at 3 k-points) and 27 s (bands at 97 k-points) on 4 vCPUs (AMD EPYC).", "r²SCAN+SOC single point with band energies (7 atoms, 75 k-points, with a search for the band edges over many further k-points): 24 s on 16 vCPUs (AMD EPYC).", "Together these used 11 vCPU-minutes."]}}